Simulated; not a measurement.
{"film": "amorphous In–Zn oxide (In:Zn = 1:3)", "defect": "an oxygen vacancy", "series": "Oxygen vacancies in amorphous In–Zn oxide (In:Zn = 1:3), from site to site", "method": "Plane-wave PAW DFT in our DFT code, at the one k-point (¼, ¼, ¼) and at the film's own fixed lattice. r²SCAN found the structures, with the middle of a smooth cutoff at 330 eV in the searches and then at 540 eV. HSE06, DD-PBE0 and HISS are single points at those structures, at 510 eV. DD-PBE0 has 1/ε∞ = 0.252 of exact exchange, by the film's calculated ε∞, and HISS is a double range-separated hybrid. An even number of electrons was relaxed without spin, and then tested for a lower magnetic state in r²SCAN, but in the hybrids only at saddles with a narrow gap. \"HSE06, relaxed\" is no single point, but has each structure converged again in HSE06. At each charge DFT relaxed starting structures about the site, and for a full shell that stayed there a learned potential proposed more. The lowest form at the site was taken, which needn't be the lowest in the cell. Where hops were searched, it then settled, step by step, into any lower minimum that it reaches with its electrons kept, either over less than 0.2 eV or, if that minimum is no hop away, by a way no higher than its lowest hop. Values are for the settled form unless they say otherwise. A vacancy lies at that O site of the perfect film which is left over when all O are matched to those by the least movement, so it can move while trapped electrons stay on some of the same metals. An ionised one often settles at another site, and its main level then includes that move. Annealing, which wasn't done, would let an ionised one find lower sites and the glass close up further about it, and so raise its levels. A formation energy has the Fermi level at the conduction edge, counts O from ½O₂ and H from ½H₂ at rest, and has Kumagai and Oba's correction for a charge's images. A level (q/q′) is the Fermi level at which those charges tie. Levels are counted from the same method's conduction edge in the perfect cell, with its atoms at rest, so a negative one is in the gap and a positive one in the band. That edge is at Γ, from a 2×2×2 mesh. Electrons that spread over more than a quarter of the atoms are the band's, and give no value. Atoms' shares and charges, lengths and harmonic wavenumbers are r²SCAN's. A free energy adds the ideal gas and three modes for each atom that comes or goes, and no other change in the film's vibrations or edges. To see whether the glass itself had relaxed, each full shell's form was undone, with any missing O put back in the best of up to 25 holes. A form one hop away wasn't, and may include such a gain. It's the end of one of the lowest few hops, and others may end lower. In, Ga and Zn count as bonded to O within 2.65, 2.35 and 2.5 Å, and to H within 2.45, 2.2 and 2.25. A bond to O is broken or made if it passes that by 0.15 Å on both sides. Coordinates are in Å from the O, the vacant site, the H or the middle of two H.", "film's_making": "The film is modelled by 7 cubic, periodic and stoichiometric cells of 153 atoms, with no surface and no hydrogen of their own. A learned potential cooled each from a melt, at 30 K/ps from 1,900 to 700 K, at no pressure. Most compositions were cooled more slowly, but those like this one then tend to crystallise. 3 more of this film's cells were dropped for beginning to crystallise. r²SCAN relaxed the cells to zero pressure, though a cube keeps a shear stress of about 1 GPa, and aged them: it put a vacancy (neutral, and +2) or a proton at each O, or a hydride beside each metal atom, relaxed, undid that and relaxed again, and kept any form that was over 0.04 eV lower with no O–O or metal–metal bond. A wider search can still find lower ones. A sputtered or ALD film isn't made so, and its structure may differ.", "known_errors": "At 34 sites r²SCAN's search was repeated with twice the effort and another seed. Of their 60 forms, 49 kept their energy within 0.05 eV. Seven came out lower, by up to 0.4 eV (about 30% of r²SCAN's gap), and four higher, by up to 0.75. Forms in five compositions were relaxed again in cells eight times as large, in r²SCAN at the lower cutoff and with no new search. Some bare vacancies then gave their electrons to the band, and fell by 0.4 to 1.5 eV (30% of r²SCAN's gap or more), so the small cell can hold forms that a film wouldn't. They were all three neutral ones whose filled level lay within 0.3 eV of the conduction edge, three of 13 from there to 0.7, and seven of nine at +1 within 0.6, but none of 13 deeper forms. With electrons kept at the defect, 39 levels moved by 0.05 eV (root mean square; 4% of that gap), and 81 formation energies by 0.06, but 20 others, in which more than five atoms move over 0.5 Å, by 0.18 (15%). At the same structures, 16 r²SCAN levels differed in VASP by 0.04 eV, and 40 formation energies by 0.07 (root mean squares; 3 and 5% of the gap). From each method's conduction edge, 29 levels lay on average 0.57 eV higher in r²SCAN than in the RPA with G₀W₀'s edge, and 0.40 higher in HSE06 (19 and 14% of G₀W₀'s gap). DD-PBE0's and HISS's differed from the RPA's by 2 and 5% of it (root mean squares), though their gaps are 17% wider. Where the ionised vacancy barely stays at its site, how far it settles depends on the search. ", "lab_check": "We found no measured thermodynamic level or formation energy of this defect in an amorphous film, so those and their trends with composition are unchecked. In crystalline ZnO, each method makes the vacancy deep, with no stable +1 charge, as is observed. Its filled level's depth there was 32% (1.0 eV) less than its absorption peak's energy in HSE06, which misses our bar of 0.8 eV, and 9 to 11% less in DD-PBE0 and HISS. With no bar set, 53 neutral vacancies' filled levels in amorphous InGaZnO₄ were compared with the mean optical depths of states in two sorts of transistor, which were put down to vacancies only by comparison with DFT. On average HSE06's were 17 and 31% too shallow, DD-PBE0's 36 and 13% too deep, and HISS's within 15%. HSE06's gap of amorphous InGaZnO₄ is 21% under measured ones, and DD-PBE0's and HISS's are 8 to 9% over.", "cell": {"atoms": "In18 Zn54 O81", "side_Å": 12.39, "film's_density_g/cm³": 6.03}, "site": "cell 3, site 102 (In2Zn2), an O that was chosen at random, apart from its cell's others", "that_O_in_the_perfect_film": {"its_metals_(and_how_many_O_each_has)": "Zn at 1.90 Å (4 O), Zn at 1.98 Å (4 O), In at 2.13 Å (5 O), In at 2.57 Å (6 O)", "Bader_charge_e": -1.28, "electron's_potential_energy_over_the_mean_at_O_eV": -0.18, "atoms_within_3.5_Å_xyz": "O 0.00 0.00 0.00; Zn 0.30 1.70 0.80; Zn -1.01 -1.21 1.19; In -1.24 0.30 -1.70; In 2.54 -0.35 0.00; O 2.30 1.70 0.37; Zn 0.32 -2.79 -0.88; O -0.62 -1.63 -2.38; O -2.31 1.90 -0.56; O 2.01 -2.33 0.03; O -2.91 -0.78 1.00; O 2.36 -0.08 -2.16; O -1.25 -2.96 0.14; O 0.71 1.59 2.81; O -0.52 -1.68 2.97; O 2.56 -0.59 2.30; Zn 1.24 -1.40 -2.95"}, "cell's_gap_eV": {"r²SCAN": 0.96, "HSE06": 2.08, "DD-PBE0": 2.78, "HISS": 2.95, "HSE06, relaxed": 2.13}, "calculated_static_permittivity_in_the_correction": 13.3, "charges": [{"charge": "+2", "starting_structures": "29, of which 6 went to another place or bonding", "has_settled_at_another_O_site": {"its_metals_(and_how_many_O_each_has)": "In at 2.18 Å (5 O), In at 2.23 Å (6 O), In at 2.24 Å (6 O), In at 2.25 Å (5 O)", "Bader_charge_e": -1.31, "electron's_potential_energy_over_the_mean_at_O_eV": -0.09}, "from_the_chosen_site_Å": 3.05, "film's_change": {"furthest_move": "O by 1.82 Å", "move_over_0.5_Å": "2 O", "bonds_broken": "2 In–O and 1 Zn–O", "bonds_made": "3 Zn–O"}, "atoms_within_3.5_Å_xyz": "O 1.09 -1.28 0.68; In -1.04 -0.73 1.81; In 1.08 -1.70 -1.40; In -2.01 -0.18 -1.58; In 0.39 2.44 0.90; O -2.52 -0.70 0.35; O -1.00 1.44 2.01; O -0.92 -2.05 -1.67; O 1.18 2.37 -1.09; Zn 2.56 -0.24 1.37; O -0.81 0.91 -2.88; O 2.21 1.69 1.52; Zn 1.09 1.33 -2.80; O 2.08 -0.42 -2.67", "formation_energy_eV": {"r²SCAN": 3.49, "HSE06": 3.61, "DD-PBE0": 4.25, "HISS": 4.58, "HSE06, relaxed": 3.64}, "of_which_the_images'_correction_in_r²SCAN_eV": 0.43, "a_lower_form_one_hop_away": {"hop": "the vacancy moves", "barrier_in_r²SCAN_eV": 0.31, "formation_energy_eV": {"r²SCAN": 2.62, "HSE06": 2.91, "DD-PBE0": 3.56, "HISS": 4.04, "HSE06, relaxed": 2.91}}, "formation_energy_at_the_chosen_site,_before_it_settles_eV": {"r²SCAN": 3.72, "HSE06": 3.92, "DD-PBE0": 4.56, "HISS": 4.96, "HSE06, relaxed": 3.96}}, {"charge": "+1", "starting_structures": "3, of which 2 gave electrons to the conduction band", "trapped_electrons": {"of_the_highest_filled_level": "Zn with 3 O has 22% (and gains 0.32 e), In with 5 O has 12% (and gains 0.21 e)", "closest_of_those_metals": "Zn–In at 3.12 Å, against 3.25 in the perfect film"}, "film's_change": {"furthest_move": "O by 0.82 Å", "move_over_0.5_Å": "1 O", "bonds_made": "1 In–O"}, "trapped_electrons'_Kohn–Sham_level_eV": {"r²SCAN": -0.53, "HSE06": -1.09, "DD-PBE0": -1.76, "HISS": -1.64, "HSE06, relaxed": -1.07}, "formation_energy_eV": {"r²SCAN": 4.03, "HSE06": 4.04, "DD-PBE0": 4.38, "HISS": 4.79, "HSE06, relaxed": 4.08}, "of_which_the_images'_correction_in_r²SCAN_eV": 0.13}, {"charge": "0", "starting_structures": "37, of which 4 gave electrons to the conduction band", "trapped_electrons": {"of_the_highest_filled_level": "Zn with 3 O has 14% (and gains 0.44 e), In with 4 O has 11% (and gains 0.46 e), Zn with 3 O has 10% (and gains 0.30 e)", "closest_of_those_metals": "Zn–Zn at 2.79 Å, against 3.22 in the perfect film"}, "film's_change": {"furthest_move": "Zn by 0.29 Å"}, "atoms_within_3.5_Å_xyz": "Zn 0.19 1.44 0.74; Zn -1.02 -1.03 1.14; In -1.15 0.33 -1.52; O 2.20 1.60 0.31; In 2.79 -0.39 -0.01; O -0.57 -1.61 -2.33; Zn 0.33 -2.78 -0.85; O 2.00 -2.28 0.05; O -1.23 -2.88 0.19; O -2.37 1.98 -0.54; O 0.67 1.51 2.74; O 2.39 -0.10 -2.13; O -2.95 -0.76 1.07; O -0.48 -1.61 2.89; O -0.24 1.43 -3.15", "trapped_electrons'_Kohn–Sham_level_eV": {"r²SCAN": -0.78, "HSE06": -1.47, "DD-PBE0": -2.15, "HISS": -2.05, "HSE06, relaxed": -1.43}, "formation_energy_eV": {"r²SCAN": 3.7, "HSE06": 3.46, "DD-PBE0": 3.48, "HISS": 3.91, "HSE06, relaxed": 3.46}, "a_lower_form_one_hop_away": {"hop": "the vacancy moves", "barrier_in_r²SCAN_eV": 0.36, "formation_energy_eV": {"r²SCAN": 3.06, "HSE06": 2.87, "DD-PBE0": 2.92, "HISS": 3.4, "HSE06, relaxed": 2.83}}}], "level_(+2/0)_from_the_conduction_edge_eV": {"r²SCAN": 0.11, "HSE06": -0.07, "DD-PBE0": -0.39, "HISS": -0.34, "HSE06, relaxed": -0.09}, "that_level_with_the_lower_forms_one_hop_away_eV": {"r²SCAN": 0.22, "HSE06": -0.02, "DD-PBE0": -0.32, "HISS": -0.32, "HSE06, relaxed": -0.04}, "stable_charge_at_the_conduction_edge,_before_any_hop": {"r²SCAN": "+2", "HSE06": "0", "DD-PBE0": "0", "HISS": "0", "HSE06, relaxed": "0"}, "those_methods_agree_on_it": false, "levels_with_every_charge_at_the_chosen_site_eV": {"(+2/0)": {"r²SCAN": -0.01, "HSE06": -0.23, "DD-PBE0": -0.54, "HISS": -0.53, "HSE06, relaxed": -0.25}, "(+2/+1)": {"r²SCAN": 0.3, "HSE06": 0.13, "DD-PBE0": -0.18, "HISS": -0.17, "HSE06, relaxed": 0.12}, "(+1/0)": {"r²SCAN": -0.32, "HSE06": -0.58, "DD-PBE0": -0.9, "HISS": -0.88, "HSE06, relaxed": -0.61}}, "correlation_energy_U_there,_the_second_electron's_level_less_the_first's_eV": {"r²SCAN": -0.62, "HSE06": -0.71, "DD-PBE0": -0.71, "HISS": -0.71, "HSE06, relaxed": -0.73}, "notes": ["At charge +1, in r²SCAN, the highest filled level lies over the conduction edge or within 0.6 eV of it, so in a larger cell the band may take its electrons."], "note_on_the_runs": "A run of rough relaxations has up to four, with the time of all and the steps of the longest.", "run_times": ["rough r²SCAN relaxations of a search, in our DFT code, 25 runs (152 to 153 atoms): 44 to 421 s each on 8 vCPUs (AMD EPYC).", "relaxations with a learned potential, and not DFT, 2 runs (152 atoms): 5 to 6 s each on one shared H100.", "r²SCAN relaxation and single point, in our DFT code, 4 runs (152 atoms): 133 to 214 s each on 8 vCPUs (AMD EPYC).", "single points in HSE06, DD-PBE0, HISS, with the search for lower states, in our DFT code, 5 runs (152 to 153 atoms): 33 to 135 s each on one H200.", "HSE06 relaxation and single point, in our DFT code, 5 runs (152 to 153 atoms): 16 to 51 s each on one H200.", "the molecule O₂ in each method, in our DFT code (2 atoms): 72 s on one H200.", "r²SCAN force constants by finite differences, in our DFT code (153 atoms): 153 s on 8 vCPUs (AMD EPYC).", "r²SCAN relaxation and single point, in our DFT code (153 atoms): 11 s on one H200.", "single points in r²SCAN, HSE06, DD-PBE0, HISS, with the search for lower states, in our DFT code (153 atoms): 92 s on one H200.", "single points in HSE06, with the search for lower states, in our DFT code (153 atoms): 29 s on one H200."]}